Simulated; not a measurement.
{"formula": "La7Co2Ga2", "space_group": "Cmmm", "property": "relaxed structure and formation energy", "method": {"name": "r²SCAN", "program": "dft", "known_error": "On alloys and other crystals with few anions or none in our tests, it missed measured formation enthalpies by 0.05 eV per atom and volumes by 1.5% on average. Its competing phases and elements may have used any of our builds. Put on one zero, their energies agreed within 0.13 meV per atom in nine of ten, but about one magnetic run in fifty ended in another state."}, "notes": ["A learned potential took the relaxation's first steps, and DFT finished it. No distortion of lower symmetry was looked for, except any that an order of spins or orbitals brings, so the crystal may be unstable against one.", "The hull is built from a list of measured and predicted phases of these elements, in the same method. Most of those were relaxed by a learned potential and then loosely by DFT, which in a few left the potential's cell as it was.", "In our tests the cohesive energies of 22 transition metals missed by 0.4 eV per atom on average, and a compound carries its elements' errors in proportion.", "The states at the Fermi level are averaged over about 0.1 eV.", "A label such as La1 counts that element's sites, in the structure's order.", "The formation energy is relative to double hcp La, ferromagnetic fcc Co (lower in r²SCAN than its usual form) and α-Ga.", "Our list of phases has no other structure of this formula, so none was compared.", "r²SCAN puts the magnetic metals Cr, Fe and Co too low in energy beside many of their compounds, so one that has been made can seem unstable, most of all where that element is among its competing phases. In our tests, the formation energies of CoSb, Co₂P, Zr₂Co, HfCo₂, FeGe, FeSi and Cr₃Si lay about 0.1 to 0.2 eV per atom above measured ones, but those of Pt's alloys with Cr or Fe (CrPt₃, FePt, FePt₃ and Fe₃Pt) lay about as far below."], "values": {"formation_energy_eV_per_atom": -0.186, "energy_above_hull_meV_per_atom": 116, "cohesive_energy_eV_per_atom": 4.06, "band_gap_eV": 0.0, "states_at_fermi_level_per_eV_per_atom": 0.84, "unenhanced_sommerfeld_coefficient_mJ_per_K2_per_mol_of_atoms": 1.98, "density_g_per_cm3": 6.4, "volume_Å3_per_atom": 28.99, "magnetic_order": "none", "dimensions_of_bonding": 3, "is_polar": false, "nearest_neighbours_Å": {"Ga–Ga": 2.47, "La–Co": 2.7}, "neighbours": {"La1": "2 Co at 3.43 Å, 4 Ga at 3.68 Å and 12 La (8 at 3.91 and 4 at 4.38 Å)", "La2": "2 Co at 2.95 Å, 2 Ga at 3.22 Å and 8 La (6 at 3.33 to 3.61 and 2 at 4.38 Å)", "La3": "2 Co at 2.70 Å (100° apart), 2 Ga at 3.45 Å and 8 La at 3.46 to 3.99 Å", "Co": "7 La (4 at 2.70, 2 at 2.95 and 1 at 3.43 Å)", "Ga": "1 Ga at 2.47 Å and 8 La (2 at 3.22, 4 at 3.45 and 2 at 3.68 Å)"}, "lowest_mixture_of_other_formulas": [{"formula": "La8CoGa3", "space_group": "P6_3mc", "share_of_atoms": 0.727, "formation_energy_eV_per_atom": -0.391, "structure_is_by_analogy": true}, {"formula": "LaCo", "space_group": "P6_3/mmc", "share_of_atoms": 0.222, "formation_energy_eV_per_atom": -0.07, "structure_is_from": "our own calculations"}, {"formula": "La4Co", "space_group": "I4_1/amd", "share_of_atoms": 0.051, "formation_energy_eV_per_atom": -0.05, "structure_is_from": "Alexandria"}], "energy_above_that_mixture_meV_per_atom": 116}, "structure": {"cell": {"a": 7.97, "b": 11.526, "c": 6.943}, "sites": [["La", "2a", 0, 0, 0], ["La", "4l", 0, 0.5, 0.2601], ["La", "8m", 0.25, 0.25, 0.2508], ["Co", "4i", 0, 0.2972, 0], ["Ga", "4h", 0.1547, 0, 0.5]], "relaxed_in": "r²SCAN", "before_relaxation": {"source": "a calculated one from the Alexandria database", "space_group": "Cmmm", "cell": {"a": 7.994, "b": 11.464, "c": 7.01}, "sites": [["La", "2a", 0, 0, 0], ["La", "4l", 0, 0.5, 0.2566], ["La", "8m", 0.25, 0.25, 0.2536], ["Co", "4i", 0, 0.2985, 0], ["Ga", "4h", 0.1575, 0, 0.5]]}}, "notes_on_the_results": {"notes": ["No lower state came from starting with parallel or opposed spins."]}, "run_times": {"relaxation_and_ground_state": ["The learned potential PET-OMat, first guess at the structure, which DFT may not use (11 atoms): 9 s on 4 vCPUs (AMD EPYC).", "r²SCAN single point, 17 runs (11 atoms): from 21 s (120 k-points, light settings) to 78 s (5×5×5 k-mesh, spin-polarised, light settings) on 4 vCPUs (Intel Xeon), summing to 15 min.", "r²SCAN single point, 5 runs: from 19 s (11 atoms, 300 k-points) to 63 s (22 atoms, 72 k-points, spin-polarised, light settings) on 16 vCPUs (Intel Xeon), summing to 3.3 min.", "r²SCAN relaxation (11 atoms, 128 k-points, 7 steps): 12 s on 16 vCPUs (AMD EPYC).", "r²SCAN single point with band energies (11 atoms, 144 k-points, bands at 136 k-points): 23 s on 16 vCPUs (AMD EPYC).", "Together these used 2.0 vCPU-hours."]}}